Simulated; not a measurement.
{"formula": "WPt3Zn2", "space_group": "P4/mmm", "property": "orbital make-up of the electronic states", "method": {"name": "r²SCAN, with Löwdin's projections of the states", "program": "our DFT code", "known_error": "In our tests on 61 crystals, our DFT code and VASP agreed within 0.05 eV on a centre and 1 point on a share nine times in ten, but another choice of orbitals often changes a share by 10 to 60% of itself, and typically moves a centre by 0.1 eV, or by 0.3 for an early metal's d and 0.7 for a metal's p."}, "notes": ["Our DFT code projects the states on free atoms' orbitals, made orthogonal by Löwdin's method, and our own script averages over energy, so counts and shares are approximate.", "A shell's centre is the mean energy of the middle 80% of its filled states, over all its element's atoms, and its marks are the means around their 10% and 90% points. Its count includes its share of the bonds, so a formally empty shell has one too.", "In our tests against measurement (in arXiv:1505.05245 and arXiv:2007.11150), r²SCAN put the d states of Zn and Cd 1.6 to 3.2 eV too high.", "Energies are from the Fermi level, and states are counted down to −12 eV, or −17 for W 5d and Zn 3d. A shell may have gaps between its marks, so its centre is a mean and needn't be a level. Weight in a distant band can pull a mark far out, and the centre too.", "Densities of states are of both spins, and are converged to about 5%, except beside narrow peaks and in dips. Those at the Fermi level are averaged over about 0.1 eV, so beside a steep edge they take in its tail.", "The rest of the states lies in shells that aren't named, such as most elements' outer s, or in no orbital, as between the atoms. Most metals' empty p shells aren't projected on, so their neighbours' counts and shares take in part of that weight.", "These states are calculated without spin–orbit coupling, which would split Pt 5d and W 5d."], "structure": {"cell": {"a": 2.789, "c": 11.241}, "sites": [["W", "1a", 0, 0, 0], ["Pt", "1d", 0.5, 0.5, 0.5], ["Pt", "2h", 0.5, 0.5, 0.1717], ["Zn", "2g", 0, 0, 0.34]], "relaxed_in": "r²SCAN", "starting_structure": "a calculated one from the Alexandria database"}, "values": {"filled_shells": {"W 5d": {"electrons_per_atom": 4.9, "centre_eV": -3.36, "lower_mark_eV": -6.5, "upper_mark_eV": -0.6}, "Pt 5d": {"electrons_per_atom": 9.1, "centre_eV": -3.98, "lower_mark_eV": -6.6, "upper_mark_eV": -1.8}, "Zn 3d": {"electrons_per_atom": 10.0, "centre_eV": -7.56, "lower_mark_eV": -8.1, "upper_mark_eV": -6.4}}, "states_at_the_fermi_level_per_eV_per_atom": 0.4, "mean_states_per_eV_per_atom_in_ranges_from_the_fermi_level": {"−1.5 to 0 eV": 0.44, "−0.3 to 0 eV": 0.37, "0 to 0.3 eV": 0.41, "0 to 1.5 eV": 0.42}, "shares_at_the_fermi_level_percent": {"W 5d": 39, "Pt 5d": 33, "Zn 3d": 1, "the rest": 27}, "states_at_the_fermi_level_per_eV_per_atom_of_its_element": {"W 5d": 0.93, "Pt 5d": 0.26, "Zn 3d": 0.01}}, "ground_state": {"method": "r²SCAN", "program": "our DFT code", "energy_above_hull_meV_per_atom": 26, "magnetic_order": "none"}, "notes_on_the_results": {"notes": ["Within 1.5 eV of the Fermi level the density of states, per eV and atom and averaged over about 0.1 eV, is highest (0.60) at the lower end of that range. Within 1.5 eV of the Fermi level it is lowest (0.32) at −0.35 eV."]}, "run_times": {"this_property": ["Our DFT code, r²SCAN single point with density of states (6 atoms, 676 k-points, 3,174-point k-mesh for the density of states): 32 s on 4 vCPUs (AMD EPYC)."]}}